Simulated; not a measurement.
{"step": "SiCl3CH3* → SiCl2CH3* + Cl*", "face": "PtSi(011)", "about": "Part of a network of reactions for the thermal atomic layer deposition of PtSi on itself. The slab was cut from the crystal at rev-vdW-DF2's lattice (a = 5.657, b = 3.626, c = 5.967 Å), and is 8.2 Å thick, with its lowest 50% of atoms held and Si outermost. In rev-vdW-DF2 it had the lowest surface energy of 37 endings of 9 low-index faces that aren't polar, each in its smallest cell, at chemical potentials midway between those of the film's equilibria with its two neighbouring solids. In rev-vdW-DF2's tests of this slab with Cl, CO and an adatom, a finer k-mesh than the energies' moved an energy of adsorption by up to 0.02 eV (1.4%), and more held layers by 0.11 eV (9.7%), where the percentages are of those energies' mean size.", "method": "Plane-wave PAW DFT in our DFT code. rev-vdW-DF2 made the structures and vibrations, from starts that learned potentials proposed, and r²SCAN+rVV10, optB88-vdW and RPBE are single points on those structures. optB88-vdW is close kin to rev-vdW-DF2, so their agreement shows little, and RPBE has no dispersion, so it binds large fragments too weakly. A star marks what is adsorbed. Each fragment is alone in its cell on a clean face, where a film that grows is crowded and rough. Energies are electronic, with no zero-point energy unless they say so. The slab is Pt48Si48, with its lowest 48 atoms held, in a cell of 1.58 nm² by 27.5 Å, with a dipole correction. Its k-mesh is 2×2 shifted for structures and 2×2 shifted for energies, which are extrapolated from a Gaussian smearing of 0.2 eV. Each energy had a search for lower electronic states. rev-vdW-DF2's also tested for a magnet, and the other methods have spin only where it found one. Wavenumbers are with the slab held still, so by the reduced mass the stretch of a bond to one of its atoms is too low, by up to about half where that atom is much the lighter. Reactants and products are each at their lowest found, and apart, from runs that aren't among those timed here. For a metal complex that any cycle doses, a whole silane, H2, O2, O3 and N2O, that is only among the forms in which it lands from the gas. Free molecules and solids were relaxed in rev-vdW-DF2 too, in cells and meshes of their own, and each method has one cutoff for them and the slab. Atoms count as bonded within 1.22 times the sum of their covalent radii plus 0.1 Å, and hollows of different stacking aren't told apart.", "search": "The learned potential PET-MAD began 18 scans and 40 guesses with the bonds half made, and refined the lowest, which it also tried at 24 other places. Another learned potential climbed from 32 copies of the lowest tops. DFT tried 4 of the lowest paths, and a lower one may exist. Moves between sites and conformers are taken to be faster than the step. One calculator jumped between all these structures, which is the likely cause of any warning on its trajectory's energy.", "known_errors": ["Against 15 barriers of small molecules on Ru, Rh, Ir and NiAl, derived from measurements (three are those of functionals that match molecular beams, one of them RPBE), the mean absolute error was 0.41 eV (46% of the mean size) in rev-vdW-DF2, 0.50 (55%) in r²SCAN+rVV10, 0.35 (39%) in optB88-vdW and 0.16 (18%) in RPBE. On average rev-vdW-DF2 put the 7 from the gas 0.56 eV (77%) too low, the 5 splittings on the surface 0.29 eV (31%) too low and the 3 recombinations 0.28 eV (22%) too high. In rev-vdW-DF2, 29 differences between them of over 0.2 eV (0.87 on average) were 58% off, and 86% had the right sign. So rev-vdW-DF2 missed our pass mark (0.2 eV and 25%, with differences under 50% off and 85% right in sign). RPBE met it. Trends between faces are barely tested. No measured case had a halogen, a precursor or a large ligand, or was on Mo or a silicide.", "A random 162 steps were searched again on PET-MAD alone, about three times as hard and from another seed. In rev-vdW-DF2 its top was over 0.1 eV lower (about 14% of a typical barrier) in 24, and that much higher in 11. Only 10 of the lower ones were converged saddles that lead to the products, and those were at most 0.5 eV lower.", "As a test of the program alone, VASP made r²SCAN+rVV10 single points on the same structures for 1099 steps of smaller fragments without spin. Its barriers differed from our DFT code's by a mean 0.004 eV (0.6% of their mean size), and by at most 0.03."], "outcome": "The top is a saddle that was converged on DFT's forces, with a negative curvature along its mode. DFT relaxations from its two sides gave the structures before and after it. Those could stop at 0.05 eV/Å, so either may be a shelf and no true minimum.", "top_above_the_reactants_eV": {"rev-vdW-DF2": 0.66, "r²SCAN+rVV10": 0.66, "optB88-vdW": 0.73, "RPBE": 0.85, "range": "0.19 eV, 26% of their mean size (0.07 eV without RPBE)"}, "top_above_the_free_molecule_eV": {"rev-vdW-DF2": 0.26, "r²SCAN+rVV10": 0.21, "optB88-vdW": 0.2, "RPBE": 1.06, "range": "0.86 eV, 199% of their mean size (0.06 eV without RPBE)", "signs": "agree"}, "reaction_energy_eV": {"rev-vdW-DF2": -1.38, "r²SCAN+rVV10": -1.64, "optB88-vdW": -1.34, "RPBE": -1.22, "range": "0.42 eV, 30% of their mean size (0.30 eV without RPBE)", "signs": "agree"}, "rates": {"about": "By transition-state theory, at kT/h over the highest in free energy of the top and the two sides, with no tunnelling, diffusion or count of equivalent paths. Where two fragments meet, a constant is per site, and is to be multiplied by both coverages. The adsorbate's atoms vibrate harmonically on a rigid slab, with imaginary modes and those under 50 cm⁻¹ raised to that, which understates the entropy of what is loosely bound.", "°C": [200, 300, 400], "forward": {"rev-vdW-DF2_zero_point_change_to_the_top_eV": -0.02, "rev-vdW-DF2_prefactor_over_the_top_at_300_°C_per_s": "1.1e+12", "log10_rate_constant_per_s": {"rev-vdW-DF2": [5.2, 6.4, 7.3], "r²SCAN+rVV10": [5.2, 6.5, 7.3], "optB88-vdW": [4.5, 5.9, 6.8], "RPBE": [3.2, 4.8, 5.9], "range": [2.0, 1.7, 1.4], "range_without_RPBE": [0.7, 0.6, 0.5]}}, "backward": {"rev-vdW-DF2_zero_point_change_to_the_top_eV": -0.02, "rev-vdW-DF2_prefactor_over_the_top_at_300_°C_per_s": "3.0e+12", "log10_rate_constant_per_s": {"rev-vdW-DF2": [-9.2, -5.4, -2.7], "r²SCAN+rVV10": [-11.8, -7.6, -4.6], "optB88-vdW": [-9.4, -5.6, -2.9], "RPBE": [-9.4, -5.6, -2.9], "range": [2.6, 2.2, 1.9], "range_without_RPBE": [2.6, 2.2, 1.9]}}, "from_the_gas": {"about": "Of an ideal gas that is trapped at every collision, and then either leaves or takes this step, on 15 sites a nm².", "collisions_per_site_and_s_at_10_Pa": [6600.0, 6000.0, 5500.0], "log10_chance_per_collision": {"rev-vdW-DF2": [-7.2, -6.5, -6.0], "r²SCAN+rVV10": [-6.7, -6.1, -5.7], "optB88-vdW": [-6.5, -6.0, -5.6], "RPBE": [-15.8, -13.6, -12.1], "range": [9.3, 7.6, 6.5], "range_without_RPBE": [0.7, 0.5, 0.4]}}}, "in_rev-vdW-DF2": {"apart": {"SiCl3CH3*": "no bond to the slab", "SiCl2CH3*": "Si to 1 Si", "Cl*": "Cl to 1 Si"}, "along_the_path": {"before": {"eV_against_the_top_on_the_structures_mesh": -0.62, "parting_Si5–Cl7_Å": 2.06, "bonded": "no bond to the slab"}, "top": {"eV_against_the_top_on_the_structures_mesh": 0.0, "parting_Si5–Cl7_Å": 2.26, "bonded": "Si to 1 Si; Cl to 1 Si"}, "after": {"eV_against_the_top_on_the_structures_mesh": -2.02, "parting_Si5–Cl7_Å": 4.11, "bonded": "Si to 1 Si; Cl to 1 Si"}}, "at_the_top": {"bonds_to_the_slab_Å": {"Si5–Si(s)": [2.92], "Cl7–Si(s)": [2.42]}, "own_bonds_Å": {"C1–H2": 1.1, "C1–H3": 1.1, "C1–H4": 1.1, "C1–Si5": 1.87, "Si5–Cl6": 2.1, "Si5–Cl7": 2.26, "Si5–Cl8": 2.07}, "bader_charge_e": -0.15, "bader_charges_e": {"C1": -0.73, "H2": 0.05, "H3": 0.05, "H4": 0.05, "Si5": 2.55, "Cl6": -0.72, "Cl7": -0.68, "Cl8": -0.72}, "work_function_eV": {"clean": 5.07, "with_it": 5.12}, "largest_move_of_a_slab_atom_Å": 0.17, "wavenumbers_cm-1": "125i 17 26 36 74 78 134 146 168 189 228 231 294 426 481 705 777 804 1226 1379 1388 2935 3018 3035", "structure_Å": "C1 0.00 0.00 2.64; H2 0.34 0.93 2.17; H3 -0.74 -0.46 1.97; H4 -0.46 0.21 3.62; Si5 1.44 -1.17 2.86; Cl6 1.22 -1.80 4.86; Cl7 1.17 -3.31 2.20; Cl8 3.42 -0.55 2.94; Si(s) 1.95 -0.55 0.06; Si(s) 0.82 -3.78 -0.15"}}, "notes": ["SiCl3CH3* is taken as it lands from the gas, with no full bond from its Si to the slab. A form with one may be much lower, and may be the one in which it lands on another face.", "In RPBE the reactant lies above the free molecule at this structure, so that method's rates here mean little."], "run_times": ["a search for a fragment's poses with the learned potential PET-MAD (104 atoms): 552 s on 16 vCPUs (AMD EPYC).", "a search for a step's saddles with the learned potential PET-MAD (104 atoms): 2,631 s on 16 vCPUs (Intel Xeon).", "rev-vdW-DF2 search for a saddle and its ends in our DFT code, with the learned potential PET-MAD choosing the steps, 2 runs (104 atoms): 1,057 to 1,275 s each on 16 vCPUs (AMD EPYC, Intel Xeon).", "rev-vdW-DF2 relaxation of a slab in our DFT code (96 atoms): 43 s on 16 vCPUs (AMD EPYC).", "rev-vdW-DF2 single point on a slab in our DFT code, with a search for lower electronic states, 3 runs (96 to 104 atoms): 36 to 480 s each on 16 vCPUs (AMD EPYC, Intel Xeon).", "r²SCAN+rVV10 single point on a slab in our DFT code, with a search for lower electronic states, 2 runs (96 to 104 atoms): 139 to 202 s each on 16 vCPUs (AMD EPYC).", "optB88-vdW single point on a slab in our DFT code, with a search for lower electronic states, 2 runs (96 to 104 atoms): 39 to 82 s each on 16 vCPUs (AMD EPYC, Intel Xeon).", "RPBE single point on a slab in our DFT code, with a search for lower electronic states, 2 runs (96 to 104 atoms): 25 to 128 s each on 16 vCPUs (AMD EPYC, Intel Xeon).", "searches for saddles and their ends with a learned potential, and not DFT (104 atoms): 38 s on one shared H100.", "rev-vdW-DF2 force constants of an adsorbate by finite differences in our DFT code, 2 runs (104 atoms): 513 to 626 s each on 16 vCPUs (AMD EPYC)."]}